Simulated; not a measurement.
{"material": "amorphous SiO₂/largely crystalline HfO₂ with an oxide layer of 50% Dy and 50% W", "family": "dipole layers between amorphous silica and largely crystalline hafnia", "design": {"dopant": "Dy", "codopant": "W", "share": 50}, "added_cations_1e14_per_cm2": {"Dy": 3.63, "W": 3.63}, "method": "Learned potentials made this structure. NEP89 quenched the two films, and PET-MAD relaxed them, and then, with every mass set to 25 u, melted the middle of the stack at 5000 K, held it at 3200 K for 4.5 ps, cooled it to 1400 K in 9 ps and then to 100 K, and relaxed it. r²SCAN in our DFT code at 500 eV (PAW, Γ point, dipole correction) then relaxed it for up to 12 steps, towards 0.12 eV/Å. Atoms tagged 0 stayed where the potentials put them, and those tagged 2 moved as one body. The undoped stacks' and crystalline oxides' values were calculated beforehand in our DFT code, with the same PAW files. A threshold shift is the vacuum step of a blank, which is the same stack with a layer of HfO₂, less this stack's. The learned potential is poor for open 4f shells, so it melted Y in place of Dy, and only the DFT relaxation tells the two apart. There Dy is trivalent, with its 4f electrons held in the core, so their levels are left out of the gap.", "check_against_measurements": "This method missed its check: for six elements, differences between mean shifts were 0.32 V off, where 0.25 was allowed and predicting no change gives 0.44. That supports a large change's direction, and not its size. The other quantities are unchecked. Measured with Dy alone, in other stacks: about −0.25 V from a 1 nm cap, of which an unknown share reached the interface (Van Elshocht et al., Journal of Vacuum Science and Technology B 27, 209, 2009). No measured shift was compared for W.", "limits": "There is no silicon channel, gate metal or fixed charge, and the layer was put at the interface by hand. The potentials have no explicit long-range electrostatics. PET-MAD's energies favour large dipoles more than r²SCAN's do, so it probably exaggerates differences between layers. The slab's free faces can set its gap. The melt's height is fixed by an assumed volume for each oxide, which the added thickness mostly repeats.", "note": "This is one small glass. Its step scatters from glass to glass by 0.6 to 1.2 V, depending on the layer, so only the mean of many is a prediction. A state's shares are as our DFT code divides it among the atoms, and another division would give other shares.", "caution": "Some of these results are doubtful; see the notes after them.", "zero_of_the_shifts": "The blank only adds HfO₂ to HfO₂, which should shift nothing, yet its vacuum step lies 0.26 ± 0.05 V from that of the stack with no layer, for an unknown cause. So the zero of these shifts is unsure by about that much, and those from the blank were mostly more negative than the measured ones.", "threshold_shift_of_all_cells_V": {"mean": -0.297, "standard_error": 0.073, "cells": 128, "mean_from_the_stack_with_no_layer": -0.032}, "r2SCAN": {"vacuum_step_hafnia_less_silica_eV": -0.969, "slab_gap_eV": 3.507, "highest_filled_state_shares": {"Si": 0.0, "O": 0.95, "Hf": 0.05, "Dy": 0.0, "W": 0.0}, "lowest_empty_state_shares": {"Si": 0.01, "O": 0.4, "Hf": 0.04, "Dy": 0.03, "W": 0.53}, "threshold_shift_V": -0.636, "largest_force_left_eV_per_angstrom": 0.1, "dopants": {"Dy": {"effective_coordination_number": 5.73, "oxygen_bond_angstrom": 2.284, "share_of_its_oxygens_on_Si": 0.29, "share_of_its_oxygens_on_Hf": 0.29}, "W": {"effective_coordination_number": 3.94, "oxygen_bond_angstrom": 1.782, "share_of_its_oxygens_on_Si": 0.06, "share_of_its_oxygens_on_Hf": 0.31}}, "Si_O_Si_bridges": 45, "oxygens_on_one_Si": 6, "O_O_bonds": 0}, "structure_from_the_learned_potentials": {"cell_angstrom": [10.5, 10.5, 30.0], "elements": "Si Si O O Si O O Si O Si Si Si O O O O Si Si O O O O Si O O O O O Si O Si O O O O O Si O Si O Si O O O O O O O O O Si O Si Si Si Si O Si O O O O O Si Si O O O O O O Si O Hf O Hf O O O O O O O O O Hf O Hf Hf O O O O O O Hf Hf O Hf Hf O O O O O O Hf Hf O Hf Hf Hf O O Hf O Hf O O Hf O Hf O O Hf Hf O Hf O O O O O O Hf O O O O Hf O Hf O O O O O Dy W W O O Dy O O O O O O W O W O Dy O O O O Dy O", "tags": "01100001000110100010110101011010010101101011100000010111000111101101010122212111112121121221121211112112222111212221222222221211222111221122111111111111111111111111111111", "positions_angstrom": [[4.136, 7.156, 6.324], [7.746, 0.309, 11.304], [8.34, 3.811, 11.333], [8.192, 3.64, 8.642], [0.783, 10.255, 5.976], [3.46, 0.611, 9.008], [5.888, 6.121, 8.542], [3.984, 6.43, 11.619], [10.328, 5.417, 7.921], [1.398, 2.364, 6.469], [1.23, 7.497, 5.895], [6.061, 10.014, 13.545], [8.489, 9.426, 10.791], [1.045, 3.868, 6.045], [3.219, 2.656, 10.417], [9.166, 0.664, 8.841], [3.33, 0.616, 7.4], [4.938, 7.411, 8.939], [5.192, 6.549, 12.654], [4.761, 0.127, 6.861], [7.356, 1.503, 10.221], [6.559, 8.491, 13.758], [5.347, 4.935, 7.52], [3.074, 0.405, 11.714], [4.253, 4.158, 8.43], [6.316, 10.378, 11.964], [7.31, 9.97, 7.077], [1.347, 6.562, 9.86], [8.941, 7.886, 10.961], [4.71, 5.647, 6.205], [7.487, 3.117, 10.077], [0.608, 2.029, 7.85], [0.932, 1.259, 5.34], [1.146, 0.728, 10.07], [3.703, 7.352, 7.883], [3.876, 4.914, 11.064], [5.804, 9.42, 7.145], [5.931, 3.562, 10.247], [6.718, 7.02, 13.09], [8.168, 1.87, 6.695], [0.002, 1.528, 9.254], [9.794, 10.191, 6.572], [8.7, 1.02, 12.348], [4.439, 10.097, 13.76], [2.438, 6.612, 12.216], [0.265, 6.257, 5.452], [1.03, 7.616, 7.524], [5.348, 8.243, 6.077], [2.071, 10.156, 6.994], [5.714, 8.797, 8.649], [7.937, 3.423, 7.069], [10.326, 2.823, 10.205], [8.584, 0.428, 7.319], [2.709, 1.104, 10.322], [4.342, 3.774, 10.012], [0.996, 6.482, 11.435], [6.418, 3.913, 6.892], [10.377, 4.962, 6.358], [2.784, 7.264, 5.467], [4.317, 7.444, 10.414], [10.344, 7.564, 11.814], [7.198, 6.033, 14.248], [10.388, 2.964, 12.996], [0.256, 6.779, 8.689], [3.305, 0.618, 13.296], [7.726, 7.107, 11.756], [2.973, 2.084, 6.771], [9.405, 7.365, 9.447], [0.846, 8.879, 5.125], [0.453, 4.948, 11.713], [8.918, 4.305, 6.114], [9.957, 3.589, 11.579], [3.624, 0.265, 24.811], [10.243, 7.263, 23.348], [6.11, 2.014, 23.048], [8.587, 5.556, 20.703], [6.107, 5.513, 23.055], [4.678, 7.362, 21.108], [7.232, 9.161, 19.151], [4.765, 3.594, 21.095], [4.66, 5.369, 19.288], [2.196, 7.371, 20.825], [0.858, 9.011, 23.055], [2.112, 1.704, 18.997], [0.856, 5.514, 23.061], [0.814, 7.238, 19.394], [10.014, 7.279, 21.187], [2.33, 2.014, 24.44], [6.145, 0.27, 19.681], [8.872, 3.762, 24.816], [8.833, 2.019, 22.852], [4.603, 9.43, 19.024], [9.972, 0.244, 21.228], [3.586, 2.02, 22.856], [7.153, 1.978, 19.183], [10.243, 3.763, 23.345], [3.36, 1.961, 20.742], [9.096, 6.178, 16.646], [0.685, 3.817, 19.513], [8.578, 2.06, 20.738], [6.108, 9.012, 23.052], [7.178, 5.347, 18.708], [9.964, 3.794, 21.181], [3.584, 9.011, 22.859], [3.621, 3.763, 24.814], [8.83, 5.512, 22.859], [2.329, 5.512, 24.444], [3.372, 9.062, 20.754], [7.525, 0.282, 21.12], [8.622, 8.958, 20.708], [2.329, 9.012, 24.443], [0.689, 0.262, 19.634], [8.872, 0.266, 24.806], [8.87, 7.263, 24.818], [7.578, 9.012, 24.44], [7.49, 7.21, 20.805], [10.246, 0.264, 23.339], [6.431, 3.762, 24.866], [3.581, 5.512, 22.858], [7.58, 2.014, 24.436], [3.62, 7.262, 24.813], [4.996, 0.264, 23.341], [6.433, 0.265, 24.866], [1.181, 3.762, 24.872], [3.335, 5.479, 20.723], [7.578, 5.512, 24.443], [6.768, 0.532, 14.54], [5.994, 3.775, 19.34], [1.183, 0.264, 24.866], [1.18, 7.265, 24.875], [6.43, 7.264, 24.868], [0.464, 4.019, 17.43], [4.768, 0.248, 21.239], [2.133, 9.369, 19.054], [4.992, 3.763, 23.34], [8.832, 9.009, 22.858], [2.201, 3.615, 20.895], [2.167, 0.278, 21.121], [0.858, 2.015, 23.052], [4.993, 7.261, 23.342], [4.602, 1.635, 19.044], [3.331, 0.294, 17.911], [7.442, 3.846, 20.828], [10.032, 1.998, 19.311], [3.578, 9.301, 16.481], [8.669, 3.75, 15.648], [0.612, 5.276, 14.766], [6.914, 5.422, 16.25], [10.059, 4.802, 16.119], [3.447, 7.516, 16.491], [3.98, 1.467, 16.32], [9.984, 5.6, 19.281], [1.884, 3.922, 13.594], [1.191, 2.598, 15.327], [3.128, 7.04, 14.892], [3.48, 2.184, 13.69], [10.086, 9.002, 19.252], [1.969, 7.174, 17.472], [1.882, 0.116, 14.059], [4.67, 2.989, 15.574], [5.137, 6.859, 16.967], [0.88, 0.88, 15.394], [1.305, 0.268, 17.011], [8.168, 2.041, 14.095], [3.503, 4.27, 15.239], [9.662, 0.683, 15.199], [6.082, 3.195, 14.506], [1.919, 5.442, 19.305], [5.936, 7.267, 19.231], [5.535, 3.67, 17.06]]}, "structure_after_r2SCAN": {"cell_angstrom": [10.5, 10.5, 30.0], "elements": "Si Si O O Si O O Si O Si Si Si O O O O Si Si O O O O Si O O O O O Si O Si O O O O O Si O Si O Si O O O O O O O O O Si O Si Si Si Si O Si O O O O O Si Si O O O O O O Si O Hf O Hf O O O O O O O O O Hf O Hf Hf O O O O O O Hf Hf O Hf Hf O O O O O O Hf Hf O Hf Hf Hf O O Hf O Hf O O Hf O Hf O O Hf Hf O Hf O O O O O O Hf O O O O Hf O Hf O O O O O Dy W W O O Dy O O O O O O W O W O Dy O O O O Dy O", "tags": "01100001000110100010110101011010010101101011100000010111000111101101010122212111112121121221121211112112222111212221222222221211222111221122111111111111111111111111111111", "positions_angstrom": [[4.136, 7.156, 6.324], [7.847, 0.352, 11.289], [8.359, 3.845, 11.306], [8.192, 3.64, 8.642], [0.783, 10.255, 5.976], [3.46, 0.611, 9.008], [5.888, 6.121, 8.542], [4.007, 6.408, 11.616], [10.328, 5.417, 7.921], [1.398, 2.364, 6.469], [1.23, 7.497, 5.895], [6.216, 10.042, 13.562], [8.584, 9.468, 10.783], [1.045, 3.868, 6.045], [3.197, 2.65, 10.412], [9.166, 0.664, 8.841], [3.33, 0.616, 7.4], [4.938, 7.411, 8.939], [5.256, 6.481, 12.596], [4.761, 0.127, 6.861], [7.378, 1.524, 10.215], [6.52, 8.462, 13.729], [5.347, 4.935, 7.52], [3.137, 0.346, 11.675], [4.253, 4.158, 8.43], [6.456, 10.404, 11.986], [7.31, 9.97, 7.077], [1.374, 6.606, 9.842], [8.979, 7.917, 10.947], [4.71, 5.647, 6.205], [7.49, 3.136, 10.079], [0.608, 2.029, 7.85], [0.932, 1.259, 5.34], [1.144, 0.72, 10.078], [3.703, 7.352, 7.883], [3.849, 4.884, 11.076], [5.804, 9.42, 7.145], [5.926, 3.561, 10.249], [6.754, 7.019, 13.034], [8.168, 1.87, 6.695], [0.007, 1.526, 9.254], [9.794, 10.191, 6.572], [8.826, 1.103, 12.28], [4.618, 10.303, 13.766], [2.456, 6.578, 12.216], [0.265, 6.257, 5.452], [1.03, 7.616, 7.524], [5.348, 8.243, 6.077], [2.071, 10.156, 6.994], [5.714, 8.797, 8.649], [7.937, 3.423, 7.069], [10.341, 2.836, 10.174], [8.584, 0.428, 7.319], [2.71, 1.085, 10.323], [4.336, 3.756, 10.01], [1.013, 6.507, 11.412], [6.418, 3.913, 6.892], [10.377, 4.962, 6.358], [2.784, 7.264, 5.467], [4.314, 7.426, 10.411], [10.374, 7.59, 11.806], [7.317, 6.041, 14.157], [10.471, 3.018, 12.948], [0.256, 6.779, 8.689], [3.432, 0.709, 13.225], [7.74, 7.158, 11.698], [2.973, 2.084, 6.771], [9.416, 7.37, 9.439], [0.846, 8.879, 5.125], [0.458, 4.978, 11.611], [8.918, 4.305, 6.114], [9.974, 3.61, 11.543], [4.077, 0.502, 24.68], [10.697, 7.499, 23.216], [6.563, 2.25, 22.916], [9.046, 5.792, 20.58], [6.56, 5.749, 22.923], [5.114, 7.607, 20.992], [7.716, 9.404, 19.028], [5.229, 3.816, 20.978], [5.086, 5.61, 19.177], [2.643, 7.642, 20.607], [1.312, 9.248, 22.924], [2.481, 2.124, 18.952], [1.309, 5.75, 22.929], [1.205, 7.406, 19.241], [10.47, 7.49, 21.047], [2.784, 2.25, 24.308], [6.592, 0.497, 19.546], [9.325, 3.998, 24.685], [9.286, 2.255, 22.72], [5.082, 9.624, 18.911], [10.411, 0.484, 21.088], [4.039, 2.257, 22.724], [7.546, 2.242, 19.067], [10.696, 4.0, 23.213], [3.784, 2.237, 20.646], [9.519, 6.317, 16.458], [1.179, 3.981, 19.382], [9.004, 2.302, 20.614], [6.562, 9.249, 22.921], [7.591, 5.59, 18.606], [10.42, 4.007, 21.037], [4.037, 9.248, 22.727], [4.075, 3.999, 24.682], [9.283, 5.749, 22.728], [2.783, 5.748, 24.313], [3.818, 9.338, 20.615], [7.963, 0.52, 20.985], [9.088, 9.2, 20.572], [2.782, 9.248, 24.311], [1.116, 0.54, 19.491], [9.325, 0.502, 24.675], [9.324, 7.499, 24.686], [8.032, 9.248, 24.309], [7.949, 7.451, 20.68], [10.7, 0.5, 23.208], [6.884, 3.998, 24.734], [4.034, 5.749, 22.726], [8.034, 2.25, 24.305], [4.074, 7.499, 24.681], [5.45, 0.5, 23.21], [6.886, 0.501, 24.734], [1.634, 3.998, 24.74], [3.75, 5.762, 20.594], [8.032, 5.748, 24.311], [7.086, 0.409, 14.564], [6.438, 4.032, 19.282], [1.637, 0.5, 24.734], [1.634, 7.502, 24.744], [6.884, 7.5, 24.737], [0.865, 4.221, 17.292], [5.221, 0.496, 21.106], [2.643, 9.774, 18.905], [5.446, 3.999, 23.209], [9.286, 9.246, 22.726], [2.655, 3.911, 20.845], [2.607, 0.55, 20.999], [1.312, 2.251, 22.921], [5.446, 7.497, 23.21], [4.998, 1.851, 18.9], [3.752, 0.609, 17.781], [7.877, 4.097, 20.732], [10.402, 2.22, 19.156], [4.052, 9.658, 16.368], [8.95, 3.858, 15.576], [0.897, 5.381, 14.561], [7.313, 5.718, 16.241], [10.402, 4.878, 15.946], [3.92, 7.866, 16.401], [4.14, 1.864, 16.161], [10.399, 5.813, 19.124], [2.075, 4.003, 13.316], [1.376, 2.803, 15.174], [3.552, 7.392, 14.812], [3.552, 2.294, 13.459], [10.582, 9.23, 19.128], [2.477, 7.519, 17.418], [2.058, 0.22, 14.077], [4.919, 3.273, 15.325], [5.593, 7.186, 16.881], [1.119, 1.085, 15.386], [1.64, 0.619, 17.03], [8.362, 2.044, 14.104], [3.794, 4.526, 14.775], [9.903, 0.822, 15.269], [6.249, 3.019, 14.195], [2.347, 5.646, 19.157], [6.369, 7.542, 19.149], [5.862, 4.016, 16.716]]}, "notes_on_the_results": {"known_limit": "Where our DFT code holds a lanthanide's 4f shell in the core, it uses pslibrary's PAW files with an added f projector. That projector was set by agreement with VASP, so a repeat in VASP isn't wholly independent. "}, "run_times": ["melt and quench of 2 cells with the learned potential PET-MAD, 64 runs (170 atoms): 2,054 to 5,430 s each on 4 vCPUs (AMD EPYC, Intel Xeon).", "r²SCAN relaxation in our DFT code, 128 runs (170 atoms): 115 to 960 s each on 16 vCPUs (AMD EPYC, Intel Xeon).", "HSE06 single point in our DFT code, 4 runs (170 atoms): 704 to 1,156 s each on 16 vCPUs (AMD EPYC, Intel Xeon)."]}